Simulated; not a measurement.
{"formula": "Y2C", "space_group": "R-3m", "property": "a calculation that gave no result", "of": {"calculation": "magnetocrystalline anisotropy", "settings": {"functional": "r2SCAN", "self-consistent": false}}, "method": {"name": "magnetocrystalline anisotropy, for the crystal as relaxed in r²SCAN+rVV10", "program": "dft"}, "caution": "The crystal's structure or ground state is in some doubt; see the notes after the results.", "structure": {"cell": {"a": 3.609, "c": 18.311}, "sites": [["Y", "6c", 0, 0, 0.2601], ["C", "3a", 0, 0, 0]], "relaxed_in": "r²SCAN+rVV10", "starting_structure": "a measured one from the Crystallography Open Database"}, "ground_state": {"method": "r²SCAN+rVV10", "program": "dft", "energy_above_hull_meV_per_atom": 0, "magnetic_order": "ferromagnetic"}, "notes_on_the_results": {"notes": ["The anisotropy is not settled, since the spins' response to spin–orbit coupling could not be solved.", "The remaining notes are on the crystal's structure and ground state.", "Learned potentials relaxed some other structures of this formula and put them higher, and DFT didn't calculate them, so one may still be lower.", "DFT often gives a metal weak moments that the real one lacks, so this one's may not be real."]}, "run_times": {"this_calculation": ["r²SCAN single point with force-theorem magnetic anisotropy, stopped by an error (3 atoms, 500 k-points, spin-polarised): 5 s on 16 vCPUs (AMD EPYC)."]}}